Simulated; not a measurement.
{"molecule": "BH(NMe2)", "what": "The cross section and rate for the ionisation of (dimethylamido)hydridoboron by electrons, with its polarisability, in the gas", "formula": "C2H7BN", "ligands": {"NMe2": "dimethylamido"}, "about": "Each species is calculated as one molecule in vacuum, in its lowest form found. Molecules are chosen to fill series, and some have never been made.", "series": ["The ions of MH(NMe2), in the gas", "The ions of B(NMe2)X, in the gas", "The ions of BHX, in the gas", "The ions of BHₙ(NMe2), in the gas", "The ions of BH₂₋ₙ(NMe2)ₙ, in the gas", "The ions of BH(NMe2)ₙ, in the gas"], "method": {"structure": "The lowest form found of the neutral, a doublet, from starts that the learned potential OrbMol-v2 proposed. It was relaxed in ωB97X-D3(BJ), in PySCF.", "cross_section": "The binary-encounter-Bethe (BEB) model of Kim and Rudd (Phys. Rev. A 50, 3954), a formula with no fitted constant, on the binding and kinetic energies of Hartree–Fock orbitals from PySCF 2.15.1. Those are in def2-TZVP. The level with the largest share (100%) of the orbital that ωB97X-D3(BJ)'s ion lacks is moved to ωB97M-V's vertical ionisation energy, as is any that lies above that, and the others keep Hartree–Fock's energies, which are often too deep. The rates depend strongly on those levels, so they're rougher than the peak. It's the total over all the ions that a collision gives, but leaves out excitation followed by autoionisation. Orbitals of like energies are listed together.", "on_G₀W₀'s_levels": "The same sum, on ωB97X-D3(BJ)'s orbitals in that basis, with their binding energies from PySCF's G₀W₀ (density-fitted, by analytic continuation), and with no level moved. Each estimates a band of the photoelectron spectrum, without spin–orbit coupling, though beyond about 20 eV a real band often breaks up into satellites. Levels that DFT puts deeper than 40 eV only keep DFT's energies, and are marked so. A level's make-up is Löwdin's, in the free atoms' orbitals. Each spin has levels of its own, which only roughly stand for the ion's multiplets.", "dipole_and_polarisability": "ωB97M-V without its VV10 term, in PySCF, with all electrons in x2c-TZVPPall and diffuse functions. The polarisability is the electronic part alone, from the dipole in small static fields."}, "checks_against_measurements": ["On 13 measured peak cross sections of main-group molecules (etchants, CO2 and halides of Si, Ga, Ge and Sn), BEB on Hartree–Fock's levels is off by a mean of 1.54 Å² (20.6%), and it misses the limits that were set beforehand (20% in values, 50% in their differences, and 85% of those with the right sign). Its mean signed error is -9.8%, and its largest is 3.71 Å². Its differences between related molecules are 38% off, and 10 of the 11 that are clearly not zero have the right sign. On those 13, BEB on G₀W₀'s levels is off by 22.7%, and misses the limits too. On 7 more (alcohols, oxides of nitrogen and C2H2), which are too few to judge, the two are off by 12.5% and 20.6%, or 16.1% and 19.5% with a rough value for SiMe4.", "The rates, and the cross sections away from the peak, aren't checked.", "On 240 measured photoelectron bands up to 20 eV, of 50 small closed-shell molecules with no metal (matched in order), G₀W₀ is off by a mean of 0.24 eV (1.6%) and at most 1.0 eV, which passes the limit of 3% that was set beforehand. On 58 measured first bands of closed shells, many with heavy atoms, G₀W₀ is off by a mean of 0.15 eV (1.3%) and at most 0.5 eV, which passes the limit of 3% that was set beforehand. Radicals' aren't checked.", "On 16 measured polarisabilities (of hydrides, halides, three metallocenes and OsO4), ωB97M-V is off by a mean of 0.31 Å³ (3.6%), which passes the limit of 6% that was set beforehand, as do its trends. It had no case like this one, so this counts as unchecked."], "vertical_ionisation_energy_eV": {"ωB97M-V": 7.43, "PBE0-D3(BJ)": 7.65, "r²SCAN-D4": 7.72, "B2GP-PLYP-D3(BJ)": 7.51, "CCSD(T)": 7.52}, "Hartree–Fock_orbitals_[binding_eV,kinetic_eV,electrons]": [[8.6, 24.3, 1, "moved to the ionisation energy"], [10.5, 37.1, 1], [10.7, 39.3, 1], [13.8, 29.2, 1], [14.3, 33.3, 3], [15.1, 28.3, 3], [15.6, 26.7, 1], [17.0, 33.1, 2], [17.3, 26.5, 2], [18.9, 34.3, 2], [24.1, 40.1, 2], [26.3, 37.1, 2], [33.2, 48.4, 2], [206.5, 296.7, 2], [306.3, 435.9, 4], [423.6, 601.8, 2]], "BEB_cross_section_Å²": {"8 eV": 0.0908, "10 eV": 0.415, "12 eV": 0.84, "15 eV": 1.56, "20 eV": 3.57, "30 eV": 6.72, "50 eV": 9.35, "70 eV": 9.9, "100 eV": 9.61, "200 eV": 7.59, "500 eV": 4.44, "1000 eV": 2.69}, "its_peak": {"eV": 74, "Å²": 9.9}, "BEB_rate_coefficient_for_Maxwellian_electrons_m³_per_s": {"kT = 2 eV": {"value": 4.9e-16, "with_the_methods'_highest_and_lowest_ionisation_energies": [4.2e-16, 4.9e-16]}, "kT = 3 eV": {"value": 2.8e-15, "with_the_methods'_highest_and_lowest_ionisation_energies": [2.5e-15, 2.8e-15]}, "kT = 5 eV": {"value": 1.5e-14, "with_the_methods'_highest_and_lowest_ionisation_energies": [1.4e-14, 1.5e-14]}, "kT = 10 eV": {"value": 7e-14, "with_the_methods'_highest_and_lowest_ionisation_energies": [6.8e-14, 7e-14]}}, "on_G₀W₀'s_levels": {"G₀W₀_levels_[binding_eV,kinetic_eV,electrons,make-up]": [[7.8, 24.7, 1, "69% B 2p"], [10.1, 38.8, 2, "59% N 2p"], [13.1, 30.5, 1, "37% H 1s, 23% B 2p"], [13.4, 32.7, 1, "33% H 1s, 20% C 2p"], [13.7, 34.0, 2, "54% C 2p, 33% H 1s"], [14.4, 28.3, 2, "59% C 2p, 38% H 1s"], [14.4, 30.0, 1, "37% H 1s, 36% C 2p"], [14.7, 28.1, 1, "38% H 1s, 33% C 2p"], [16.0, 34.5, 2, "42% C 2p, 29% N 2p"], [16.2, 26.9, 2, "50% C 2p, 24% H 1s"], [17.5, 34.8, 2, "31% C 2p, 31% N 2p"], [21.6, 41.2, 2, "28% H 1s, 25% C 2s"], [23.5, 38.4, 2, "47% C 2s, 30% H 1s"], [28.5, 49.1, 2, "46% N 2s, 21% C 2s"], [186.1, 296.2, 2, "99% B 1s", "DFT's"], [280.3, 435.5, 4, "99% C 1s", "DFT's"], [392.6, 601.3, 2, "100% N 1s", "DFT's"]], "BEB_cross_section_Å²": {"8 eV": 0.0279, "10 eV": 0.315, "12 eV": 0.791, "15 eV": 1.67, "20 eV": 3.98, "30 eV": 7.42, "50 eV": 10.2, "70 eV": 10.7, "100 eV": 10.4, "200 eV": 8.13, "500 eV": 4.74, "1000 eV": 2.86}, "its_peak": {"eV": 72, "Å²": 10.7}, "BEB_rate_coefficient_for_Maxwellian_electrons_m³_per_s": {"kT = 2 eV": 4.4e-16, "kT = 3 eV": 2.7e-15, "kT = 5 eV": 1.5e-14, "kT = 10 eV": 7.6e-14}, "agreement": "Its first level, at 7.79 eV, is 5% above ωB97M-V's vertical ionisation energy. Its peak is 8% above that on Hartree–Fock's levels, and its rate at kT = 3 eV is 1% below theirs."}, "in_ωB97M-V": {"dipole_moment_D": 2.4, "mean_polarisability_Å³": 8.18}, "atoms_in_ωB97X-D3(BJ)_Å": "B 0.000 0.000 0.000; H -0.033 0.916 -0.772; C -1.088 -1.645 -1.531; N -0.476 -1.265 -0.261; C -0.421 -2.358 0.700; H -0.523 -2.459 -2.000; H -2.116 -1.989 -1.374; H -1.100 -0.790 -2.204; H 0.164 -3.193 0.298; H -1.429 -2.723 0.924; H 0.044 -2.009 1.621", "run_times": ["ωB97X-D3(BJ) relaxations of a neutral species, with its vibrations, and its single points in four functionals and with spin–orbit coupling, and its ions at that structure, its Hartree–Fock orbitals and its dipole in small fields, in PySCF (11 atoms): 838 s on 4 vCPUs (AMD EPYC).", "ωB97X-D3(BJ) single points of a neutral and its cation, with the neutral's Hartree–Fock orbitals and G0W0 levels, in PySCF (11 atoms): 28 s on 4 vCPUs (AMD EPYC)."]}